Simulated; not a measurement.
{"formula": "CdPdF6", "space_group": "R-3", "property": "point defect", "of": {"defect": "interstitial H"}, "method": {"name": "DD-RSH-CAM supercell at one k-point, with the atoms held where r²SCAN left them after a search in PBEsol, and corrected for its size", "program": "VASP 6.6.1, with our DFT code for the band gap and the permittivities, and pydefect 0.10.1 for the correction"}, "notes": ["Charges from +1 to −1 were calculated, in a supercell of 64 atoms whose images lie 10.2 Å apart. There, at one mean-value k-point, away from Γ, VASP relaxed twelve defect structures with PBEsol, and then, with r²SCAN, the best at each charge that the defect held. A relaxation stops, often at its first step in the second functional, once it is predicted to gain under 4 meV more in the first or 8 meV in the second, and that gain is counted. One that runs out of steps may have up to 50 meV left. The size correction (after Kumagai and Oba) uses a static permittivity of 5.4 to 6.2 by axis.", "VASP then ran DD-RSH-CAM on three of the defect's structures and on the perfect cell, with the atoms held. Those are the states that were stable in r²SCAN or might become so, and the hybrid hasn't tested any other charge. The valence-band top is the perfect cell's highest level, moved by r²SCAN's step from its k-point to the true top, and the gap of 7.3 eV is DD-RSH-CAM's by our DFT code. DD-RSH-CAM's share of exact exchange falls from 100% at short range to 32% at long range, which is the inverse of the crystal's electronic permittivity, and is half way between at 0.4 Å. Where a band edge is made of d levels whose shell isn't full, DD-RSH-CAM's gap can be far too wide: by 1 to 3 eV in the monoxides from MnO to NiO (Liu et al., 2020, J. Phys.: Condens. Matter 32, 015502). In our tests it is 0.7 eV too wide in TiO₂, whose shell is empty, and in LiCoO₂, whose cobalt has no moment, it is 6.5 eV where HSE06 gives 4.2.", "Each charge's spin was chosen at a k-point that splits degenerate levels, and in PBEsol unless another came close there, so a higher one may be the true one. Only its likeliest places were calculated, so a lower one may have been missed. Only the nearest neighbours are listed, so longer bonds may be left out.", "The remaining notes are on the crystal's structure and ground state.", "In our tests on compounds of Rh, Ir, Pd, Pt or Au with oxygen or a halogen, the gap in r²SCAN was typically 30 to 50% narrower than HSE06's, which may itself be too wide."], "caution": "Some of these results are doubtful; see the notes after them.", "values": {"host_band_gap_eV": 7.28, "stable_charges": [1, 0, -1], "transition_levels": [{"charges": "+1/0", "above_valence_band_eV": 4.13, "below_conduction_band_eV": 3.14}, {"charges": "0/-1", "above_valence_band_eV": 4.96, "below_conduction_band_eV": 2.31}]}, "structure": {"cell": {"a": 5.085, "c": 14.476}, "sites": [["Cd", "3a", 0, 0, 0], ["Pd", "3b", 0, 0, 0.5], ["F", "18f", 0.0217, 0.3673, 0.0892]], "relaxed_in": "r²SCAN", "starting_structure": "a calculated one from the Materials Project"}, "ground_state": {"method": "r²SCAN", "program": "our DFT code", "energy_above_hull_meV_per_atom": 0, "magnetic_order": "none"}, "notes_on_the_results": {"notes": ["As the Fermi level rises through the gap, the defect's charge goes from +1 to 0, then −1. (+1/0) lies 4.13 eV above the valence-band top and 3.14 eV below the conduction-band bottom. (0/−1) lies 4.96 eV above the valence-band top and 2.31 eV below the conduction-band bottom.", "Counting from the valence-band top, the study from r²SCAN's energies, in HSE06's gap of 4.1 eV, has (+1/0) at 2.45 eV; (0/−1) at 3.39 eV. That puts (+1/0) 1.63 eV and (0/−1) 0.69 eV below HSE06's conduction-band bottom.", "At a charge of +1, it has 2 F at 1.15 Å. At a charge of 0, with one unpaired electron and 79% of the atoms' spin on one Pd, it has 1 F at 1.00 Å. At a charge of −1, with two unpaired electrons and 77% of the atoms' spin on two Pd, it has 2 F at 1.10 to 1.20 Å.", "At a charge of −1, DD-RSH-CAM leaves a force of 1.8 eV/Å, net of any in the perfect cell, on an atom, so that state might gain up to some tenths of an eV by relaxing.", "In the study in r²SCAN, the last electron at a charge of −1 is bound hardly more deeply, if at all, than one that traps itself in the perfect crystal, which gains 0.93 eV with its self-interaction avoided. So it may belong or pass to the host, and that charge may not be stable."], "on_the_method": {"known_error": "This sort of defect wasn't checked systematically, but donors' levels deeper than 0.1 eV were 0.4 eV from measured ones on average, and anion vacancies' 0.2 eV."}}, "run_times": {"this_property": ["Our DFT code, r²SCAN DFPT permittivity and Born charges with their ground state (8 atoms, 162 k-points, further k-points of its own for the field's response): 9 s on 16 vCPUs (AMD EPYC).", "Our DFT code, RPA@r²SCAN dielectric matrix at one q-point with its ground state (8 atoms, 4 k-points, 970 empty bands, 150 eV screening cutoff): 15 s on 16 vCPUs (Intel Xeon).", "Our DFT code, DD-RSH-CAM single point (8 atoms, 98 k-points): 29 s on 16 vCPUs (Intel Xeon).", "Our DFT code, DD-RSH-CAM's screened stand-in single point with band energies (8 atoms, 98 k-points, bands at 1 k-point): 37 s on 16 vCPUs (Intel Xeon).", "Our DFT code, r²SCAN single point (8 atoms, 98 k-points): 5 s on 4 vCPUs (Intel Xeon).", "Our DFT code, HSE06 single point with band energies (8 atoms, 98 k-points, bands at 1 k-point): 40 s on 16 vCPUs (Intel Xeon).", "Our DFT code, r²SCAN single point with band energies (8 atoms, 196 k-points, bands at 4 k-points): 10 s on 4 vCPUs (Intel Xeon).", "Our DFT code, r²SCAN DFPT Γ-point phonons, permittivity and Born charges with their ground state (8 atoms, 162 k-points, further k-points of its own for the field's response): 20 s on 16 vCPUs (Intel Xeon).", "pydefect, finite-size charge corrections, 14 runs: 1 to 4 s each on 4 vCPUs, summing to 28 s.", "Its runs, timed or not, include those on the perfect crystal, and the semilocal search for the defect's structures."]}}